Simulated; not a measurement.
{"formula": "Y7ScO12", "space_group": "C2/c", "property": "infrared spectrum", "method": {"name": "r²SCAN, from the harmonic vibrations at Γ and the Born charges", "program": "dft", "known_error": "In our tests of r²SCAN on 200 measured infrared and Raman lines of 41 crystals, half of the frequencies were within 1.6% and nine in ten within 7%, soft ones worst, but no intensity was compared with a measurement."}, "notes": ["By symmetry, the optical modes are 26Ag + 28Bg, seen in Raman spectra alone; and 31Au + 32Bu, seen in infrared spectra alone.", "The lines are at their harmonic, transverse frequencies. Stability away from Γ wasn't calculated. Intensities are areas, averaged over directions and for a mole of the formula as it's written. A relative one has the largest as 100, and is null where symmetry forbids the line. Brackets give the direction of the field that is absorbed. Only the main shares of the kinetic energy are given. A line with no motion named may still stretch bonds.", "The remaining notes are on the crystal's structure and ground state.", "The gap in r²SCAN is typically 20 to 30% too narrow, by our tests."], "values": {"infrared_active_lines": 63, "strongest_line_cm-1": 345, "its_intensity_km_per_mol": 2533, "total_intensity_km_per_mol": 17403, "highest_polar_longitudinal_frequency_cm-1": 630, "lines": [{"frequency_cm-1": 111, "symmetry": "Au (∥ b)", "relative_intensity": 0, "raman_active": false, "kinetic_energy": "Y 90%"}, {"frequency_cm-1": 122, "symmetry": "Bu (⊥ b)", "relative_intensity": 0, "raman_active": false, "kinetic_energy": "Y 84%"}, {"frequency_cm-1": 126, "symmetry": "Bg", "relative_intensity": null, "raman_active": true, "kinetic_energy": "Y 92%"}, {"frequency_cm-1": 127, "symmetry": "Bg", "relative_intensity": null, "raman_active": true, "kinetic_energy": "Y 90%"}, {"frequency_cm-1": 127, "symmetry": "Ag", "relative_intensity": null, "raman_active": true, "kinetic_energy": "Y 91%"}, {"frequency_cm-1": 129, "symmetry": "Bu (⊥ b)", "relative_intensity": 0, "raman_active": false, "kinetic_energy": "Y 82%"}, {"frequency_cm-1": 131, "symmetry": "Au (∥ b)", "relative_intensity": 0, "raman_active": false, "kinetic_energy": "Y 86%"}, {"frequency_cm-1": 135, "symmetry": "Au (∥ b)", "relative_intensity": 0, "raman_active": false, "kinetic_energy": "Y 85%"}, {"frequency_cm-1": 135, "symmetry": "Bg", "relative_intensity": null, "raman_active": true, "kinetic_energy": "Y 92%"}, {"frequency_cm-1": 137, "symmetry": "Ag", "relative_intensity": null, "raman_active": true, "kinetic_energy": "Y 92%"}, {"frequency_cm-1": 139, "symmetry": "Bg", "relative_intensity": null, "raman_active": true, "kinetic_energy": "Y 92%"}, {"frequency_cm-1": 145, "symmetry": "Au (∥ b)", "relative_intensity": 0, "raman_active": false, "kinetic_energy": "Y 71%, Sc 19%"}, {"frequency_cm-1": 156, "symmetry": "Bu (⊥ b)", "relative_intensity": 0, "raman_active": false, "kinetic_energy": "Y 90%"}, {"frequency_cm-1": 161, "symmetry": "Ag", "relative_intensity": null, "raman_active": true, "kinetic_energy": "Y 91%"}, {"frequency_cm-1": 168, "symmetry": "Bu (⊥ b)", "relative_intensity": 0, "raman_active": false, "kinetic_energy": "Y 84%"}, {"frequency_cm-1": 170, "symmetry": "Au (∥ b)", "relative_intensity": 0, "raman_active": false, "kinetic_energy": "Y 71%, Sc 22%"}, {"frequency_cm-1": 173, "symmetry": "Bu (⊥ b)", "relative_intensity": 0, "raman_active": false, "kinetic_energy": "Y 90%"}, {"frequency_cm-1": 177, "symmetry": "Ag", "relative_intensity": null, "raman_active": true, "kinetic_energy": "Y 91%"}, {"frequency_cm-1": 177, "symmetry": "Bg", "relative_intensity": null, "raman_active": true, "kinetic_energy": "Y 92%"}, {"frequency_cm-1": 177, "symmetry": "Au (∥ b)", "relative_intensity": 0, "raman_active": false, "kinetic_energy": "Y 96%"}, {"frequency_cm-1": 179, "symmetry": "Bu (⊥ b)", "relative_intensity": 0, "raman_active": false, "kinetic_energy": "Y 89%"}, {"frequency_cm-1": 179, "symmetry": "Bg", "relative_intensity": null, "raman_active": true, "kinetic_energy": "Y 91%"}, {"frequency_cm-1": 181, "symmetry": "Bu (⊥ b)", "relative_intensity": 2, "raman_active": false, "kinetic_energy": "Y 93%"}, {"frequency_cm-1": 184, "symmetry": "Au (∥ b)", "relative_intensity": 1, "raman_active": false, "kinetic_energy": "Y 71%, Sc 26%"}, {"frequency_cm-1": 190, "symmetry": "Bu (⊥ b)", "relative_intensity": 1, "raman_active": false, "kinetic_energy": "Y 69%, Sc 29%"}, {"frequency_cm-1": 191, "symmetry": "Ag", "relative_intensity": null, "raman_active": true, "kinetic_energy": "Y 88%"}, {"frequency_cm-1": 192, "symmetry": "Ag", "relative_intensity": null, "raman_active": true, "kinetic_energy": "Y 89%"}, {"frequency_cm-1": 205, "symmetry": "Bu (⊥ b)", "relative_intensity": 2, "raman_active": false, "kinetic_energy": "Y 75%, Sc 20%"}, {"frequency_cm-1": 207, "symmetry": "Au (∥ b)", "relative_intensity": 0, "raman_active": false, "kinetic_energy": "Y 78%"}, {"frequency_cm-1": 220, "symmetry": "Bu (⊥ b)", "relative_intensity": 1, "raman_active": false, "kinetic_energy": "Sc 46%, Y 42%"}, {"frequency_cm-1": 231, "symmetry": "Bg", "relative_intensity": null, "raman_active": true, "kinetic_energy": "Y 87%"}, {"frequency_cm-1": 234, "symmetry": "Ag", "relative_intensity": null, "raman_active": true, "kinetic_energy": "Y 86%"}, {"frequency_cm-1": 235, "symmetry": "Au (∥ b)", "relative_intensity": 2, "raman_active": false, "kinetic_energy": "Y 73%, O 16%"}, {"frequency_cm-1": 237, "symmetry": "Bg", "relative_intensity": null, "raman_active": true, "kinetic_energy": "Y 86%"}, {"frequency_cm-1": 245, "symmetry": "Au (∥ b)", "relative_intensity": 0, "raman_active": false, "kinetic_energy": "Y 55%, Sc 26%, O 19%"}, {"frequency_cm-1": 247, "symmetry": "Bg", "relative_intensity": null, "raman_active": true, "kinetic_energy": "Y 89%"}, {"frequency_cm-1": 247, "symmetry": "Ag", "relative_intensity": null, "raman_active": true, "kinetic_energy": "Y 90%"}, {"frequency_cm-1": 247, "symmetry": "Bg", "relative_intensity": null, "raman_active": true, "kinetic_energy": "Y 90%"}, {"frequency_cm-1": 252, "symmetry": "Bu (⊥ b)", "relative_intensity": 1, "raman_active": false, "kinetic_energy": "Y 61%, Sc 20%, O 19%"}, {"frequency_cm-1": 254, "symmetry": "Au (∥ b)", "relative_intensity": 0, "raman_active": false, "kinetic_energy": "Y 53%, Sc 31%, O 16%"}, {"frequency_cm-1": 255, "symmetry": "Bu (⊥ b)", "relative_intensity": 17, "raman_active": false, "kinetic_energy": "Sc 38%, O 37%, Y 25%"}, {"frequency_cm-1": 269, "symmetry": "Bu (⊥ b)", "relative_intensity": 14, "raman_active": false, "kinetic_energy": "O 76%, Y 21%"}, {"frequency_cm-1": 270, "symmetry": "Au (∥ b)", "relative_intensity": 0, "raman_active": false, "kinetic_energy": "Sc 44%, O 37%, Y 19%"}, {"frequency_cm-1": 278, "symmetry": "Au (∥ b)", "relative_intensity": 22, "raman_active": false, "kinetic_energy": "O 80%"}, {"frequency_cm-1": 289, "symmetry": "Bu (⊥ b)", "relative_intensity": 61, "raman_active": false, "kinetic_energy": "O 81%, Y 18%", "motion": "stretches Y–O"}, {"frequency_cm-1": 295, "symmetry": "Au (∥ b)", "relative_intensity": 32, "raman_active": false, "kinetic_energy": "O 76%, Y 20%"}, {"frequency_cm-1": 311, "symmetry": "Ag", "relative_intensity": null, "raman_active": true, "kinetic_energy": "O 95%"}, {"frequency_cm-1": 311, "symmetry": "Bu (⊥ b)", "relative_intensity": 6, "raman_active": false, "kinetic_energy": "Y 63%, O 25%"}, {"frequency_cm-1": 314, "symmetry": "Au (∥ b)", "relative_intensity": 30, "raman_active": false, "kinetic_energy": "O 66%, Y 30%"}, {"frequency_cm-1": 315, "symmetry": "Bu (⊥ b)", "relative_intensity": 28, "raman_active": false, "kinetic_energy": "Y 47%, O 45%"}, {"frequency_cm-1": 316, "symmetry": "Ag", "relative_intensity": null, "raman_active": true, "kinetic_energy": "O 97%"}, {"frequency_cm-1": 316, "symmetry": "Bg", "relative_intensity": null, "raman_active": true, "kinetic_energy": "O 93%"}, {"frequency_cm-1": 320, "symmetry": "Bu (⊥ b)", "relative_intensity": 32, "raman_active": false, "kinetic_energy": "O 75%, Y 21%"}, {"frequency_cm-1": 320, "symmetry": "Bg", "relative_intensity": null, "raman_active": true, "kinetic_energy": "O 94%"}, {"frequency_cm-1": 321, "symmetry": "Au (∥ b)", "relative_intensity": 25, "raman_active": false, "kinetic_energy": "Y 47%, O 28%, Sc 25%"}, {"frequency_cm-1": 328, "symmetry": "Bu (⊥ b)", "relative_intensity": 60, "raman_active": false, "kinetic_energy": "O 67%, Y 25%", "motion": "stretches Y–O"}, {"frequency_cm-1": 329, "symmetry": "Bg", "relative_intensity": null, "raman_active": true, "kinetic_energy": "O 96%", "motion": "stretches Y–O"}, {"frequency_cm-1": 330, "symmetry": "Ag", "relative_intensity": null, "raman_active": true, "kinetic_energy": "O 96%", "motion": "stretches Y–O"}, {"frequency_cm-1": 333, "symmetry": "Bg", "relative_intensity": null, "raman_active": true, "kinetic_energy": "O 96%", "motion": "stretches Y–O"}, {"frequency_cm-1": 335, "symmetry": "Bu (⊥ b)", "relative_intensity": 15, "raman_active": false, "kinetic_energy": "O 77%", "motion": "stretches Y–O"}, {"frequency_cm-1": 336, "symmetry": "Bu (⊥ b)", "relative_intensity": 0, "raman_active": false, "kinetic_energy": "O 73%, Y 15%", "motion": "stretches Y–O"}, {"frequency_cm-1": 337, "symmetry": "Ag", "relative_intensity": null, "raman_active": true, "kinetic_energy": "O 94%", "motion": "stretches Y–O"}, {"frequency_cm-1": 337, "symmetry": "Au (∥ b)", "relative_intensity": 0, "raman_active": false, "kinetic_energy": "O 84%", "motion": "stretches Y–O"}, {"frequency_cm-1": 341, "symmetry": "Bg", "relative_intensity": null, "raman_active": true, "kinetic_energy": "O 92%", "motion": "stretches Y–O"}, {"frequency_cm-1": 343, "symmetry": "Ag", "relative_intensity": null, "raman_active": true, "kinetic_energy": "O 95%", "motion": "stretches Y–O"}, {"frequency_cm-1": 344, "symmetry": "Au (∥ b)", "relative_intensity": 59, "raman_active": false, "kinetic_energy": "O 86%", "motion": "stretches Y–O"}, {"frequency_cm-1": 345, "symmetry": "Bu (⊥ b)", "relative_intensity": 100, "raman_active": false, "kinetic_energy": "O 75%"}, {"frequency_cm-1": 350, "symmetry": "Bg", "relative_intensity": null, "raman_active": true, "kinetic_energy": "O 93%", "motion": "stretches Y–O"}, {"frequency_cm-1": 356, "symmetry": "Bu (⊥ b)", "relative_intensity": 52, "raman_active": false, "kinetic_energy": "O 92%", "motion": "stretches Y–O"}, {"frequency_cm-1": 358, "symmetry": "Au (∥ b)", "relative_intensity": 3, "raman_active": false, "kinetic_energy": "O 93%", "motion": "stretches Y–O"}, {"frequency_cm-1": 360, "symmetry": "Au (∥ b)", "relative_intensity": 1, "raman_active": false, "kinetic_energy": "O 94%", "motion": "stretches Y–O"}, {"frequency_cm-1": 361, "symmetry": "Ag", "relative_intensity": null, "raman_active": true, "kinetic_energy": "O 94%", "motion": "stretches Y–O"}, {"frequency_cm-1": 362, "symmetry": "Bu (⊥ b)", "relative_intensity": 31, "raman_active": false, "kinetic_energy": "O 86%", "motion": "stretches Y–O"}, {"frequency_cm-1": 363, "symmetry": "Bu (⊥ b)", "relative_intensity": 5, "raman_active": false, "kinetic_energy": "O 90%", "motion": "stretches Y–O"}, {"frequency_cm-1": 364, "symmetry": "Au (∥ b)", "relative_intensity": 35, "raman_active": false, "kinetic_energy": "O 91%", "motion": "stretches Y–O"}, {"frequency_cm-1": 371, "symmetry": "Ag", "relative_intensity": null, "raman_active": true, "kinetic_energy": "O 90%", "motion": "stretches Y–O"}, {"frequency_cm-1": 376, "symmetry": "Ag", "relative_intensity": null, "raman_active": true, "kinetic_energy": "O 91%", "motion": "stretches Y–O"}, {"frequency_cm-1": 376, "symmetry": "Bg", "relative_intensity": null, "raman_active": true, "kinetic_energy": "O 90%", "motion": "stretches Y–O"}, {"frequency_cm-1": 378, "symmetry": "Bg", "relative_intensity": null, "raman_active": true, "kinetic_energy": "O 91%", "motion": "stretches Y–O"}, {"frequency_cm-1": 385, "symmetry": "Ag", "relative_intensity": null, "raman_active": true, "kinetic_energy": "O 91%", "motion": "stretches Y–O"}, {"frequency_cm-1": 392, "symmetry": "Bg", "relative_intensity": null, "raman_active": true, "kinetic_energy": "O 96%", "motion": "stretches Y–O"}, {"frequency_cm-1": 395, "symmetry": "Au (∥ b)", "relative_intensity": 0, "raman_active": false, "kinetic_energy": "O 88%"}, {"frequency_cm-1": 398, "symmetry": "Au (∥ b)", "relative_intensity": 0, "raman_active": false, "kinetic_energy": "O 86%"}, {"frequency_cm-1": 398, "symmetry": "Ag", "relative_intensity": null, "raman_active": true, "kinetic_energy": "O 95%", "motion": "stretches Y–O"}, {"frequency_cm-1": 402, "symmetry": "Bg", "relative_intensity": null, "raman_active": true, "kinetic_energy": "O 94%", "motion": "stretches Y–O"}, {"frequency_cm-1": 419, "symmetry": "Bu (⊥ b)", "relative_intensity": 2, "raman_active": false, "kinetic_energy": "O 97%", "motion": "stretches Y–O"}, {"frequency_cm-1": 419, "symmetry": "Au (∥ b)", "relative_intensity": 2, "raman_active": false, "kinetic_energy": "O 97%", "motion": "stretches Y–O"}, {"frequency_cm-1": 420, "symmetry": "Bu (⊥ b)", "relative_intensity": 3, "raman_active": false, "kinetic_energy": "O 97%", "motion": "stretches Y–O"}, {"frequency_cm-1": 431, "symmetry": "Bg", "relative_intensity": null, "raman_active": true, "kinetic_energy": "O 96%", "motion": "stretches Y–O"}, {"frequency_cm-1": 431, "symmetry": "Ag", "relative_intensity": null, "raman_active": true, "kinetic_energy": "O 97%", "motion": "stretches Y–O"}, {"frequency_cm-1": 434, "symmetry": "Ag", "relative_intensity": null, "raman_active": true, "kinetic_energy": "O 95%", "motion": "stretches Y–O"}, {"frequency_cm-1": 439, "symmetry": "Bg", "relative_intensity": null, "raman_active": true, "kinetic_energy": "O 95%", "motion": "stretches Y–O"}, {"frequency_cm-1": 440, "symmetry": "Au (∥ b)", "relative_intensity": 0, "raman_active": false, "kinetic_energy": "O 95%", "motion": "stretches Y–O"}, {"frequency_cm-1": 449, "symmetry": "Bu (⊥ b)", "relative_intensity": 6, "raman_active": false, "kinetic_energy": "O 96%", "motion": "stretches Y–O"}, {"frequency_cm-1": 458, "symmetry": "Au (∥ b)", "relative_intensity": 5, "raman_active": false, "kinetic_energy": "O 97%", "motion": "stretches Y–O"}, {"frequency_cm-1": 462, "symmetry": "Bu (⊥ b)", "relative_intensity": 5, "raman_active": false, "kinetic_energy": "O 98%", "motion": "stretches Y–O"}, {"frequency_cm-1": 466, "symmetry": "Bg", "relative_intensity": null, "raman_active": true, "kinetic_energy": "O 99%", "motion": "stretches Y–O"}, {"frequency_cm-1": 468, "symmetry": "Ag", "relative_intensity": null, "raman_active": true, "kinetic_energy": "O 99%", "motion": "stretches Y–O"}, {"frequency_cm-1": 470, "symmetry": "Bg", "relative_intensity": null, "raman_active": true, "kinetic_energy": "O 99%", "motion": "stretches Y–O"}, {"frequency_cm-1": 487, "symmetry": "Au (∥ b)", "relative_intensity": 0, "raman_active": false, "kinetic_energy": "O 98%", "motion": "stretches Y–O"}, {"frequency_cm-1": 488, "symmetry": "Bu (⊥ b)", "relative_intensity": 1, "raman_active": false, "kinetic_energy": "O 98%", "motion": "stretches Y–O"}, {"frequency_cm-1": 488, "symmetry": "Bu (⊥ b)", "relative_intensity": 0, "raman_active": false, "kinetic_energy": "O 98%", "motion": "stretches Y–O"}, {"frequency_cm-1": 524, "symmetry": "Bg", "relative_intensity": null, "raman_active": true, "kinetic_energy": "O 93%", "motion": "stretches Y–O"}, {"frequency_cm-1": 526, "symmetry": "Au (∥ b)", "relative_intensity": 0, "raman_active": false, "kinetic_energy": "O 93%", "motion": "stretches Y–O"}, {"frequency_cm-1": 528, "symmetry": "Ag", "relative_intensity": null, "raman_active": true, "kinetic_energy": "O 94%", "motion": "stretches Y–O"}, {"frequency_cm-1": 533, "symmetry": "Bg", "relative_intensity": null, "raman_active": true, "kinetic_energy": "O 94%"}, {"frequency_cm-1": 563, "symmetry": "Bu (⊥ b)", "relative_intensity": 6, "raman_active": false, "kinetic_energy": "O 92%", "motion": "stretches Y–O"}, {"frequency_cm-1": 564, "symmetry": "Au (∥ b)", "relative_intensity": 5, "raman_active": false, "kinetic_energy": "O 91%", "motion": "stretches Y–O"}, {"frequency_cm-1": 565, "symmetry": "Ag", "relative_intensity": null, "raman_active": true, "kinetic_energy": "O 100%", "motion": "stretches Y–O"}, {"frequency_cm-1": 566, "symmetry": "Bu (⊥ b)", "relative_intensity": 4, "raman_active": false, "kinetic_energy": "O 92%", "motion": "stretches Y–O"}, {"frequency_cm-1": 573, "symmetry": "Ag", "relative_intensity": null, "raman_active": true, "kinetic_energy": "O 100%", "motion": "stretches Y–O"}, {"frequency_cm-1": 574, "symmetry": "Ag", "relative_intensity": null, "raman_active": true, "kinetic_energy": "O 100%", "motion": "stretches Y–O"}, {"frequency_cm-1": 592, "symmetry": "Au (∥ b)", "relative_intensity": 0, "raman_active": false, "kinetic_energy": "O 93%", "motion": "stretches Y–O"}, {"frequency_cm-1": 593, "symmetry": "Au (∥ b)", "relative_intensity": 0, "raman_active": false, "kinetic_energy": "O 93%", "motion": "stretches Y–O"}, {"frequency_cm-1": 596, "symmetry": "Bg", "relative_intensity": null, "raman_active": true, "kinetic_energy": "O 95%", "motion": "stretches Y–O"}, {"frequency_cm-1": 601, "symmetry": "Ag", "relative_intensity": null, "raman_active": true, "kinetic_energy": "O 96%", "motion": "stretches Y–O"}, {"frequency_cm-1": 601, "symmetry": "Bg", "relative_intensity": null, "raman_active": true, "kinetic_energy": "O 96%", "motion": "stretches Y–O"}]}, "structure": {"cell": {"a": 14.833, "b": 10.518, "c": 10.51, "beta": 134.84}, "sites": [["Y", "4a", 0, 0, 0], ["Y", "4e", 0, 0.2203, 0.25], ["Y", "4e", 0, 0.7117, 0.25], ["Y", "8f", 0.216, 0.2514, 0.7176], ["Y", "8f", 0.2461, 0.4981, 0.5302], ["Sc", "4b", 0, 0.5, 0], ["O", "8f", 0.0903, 0.3738, 0.4571], ["O", "8f", 0.1003, 0.1314, 0.7436], ["O", "8f", 0.1262, 0.364, 0.0338], ["O", "8f", 0.1314, 0.1403, 0.2296], ["O", "8f", 0.1356, 0.41, 0.7628], ["O", "8f", 0.1408, 0.1008, 0.5104]], "relaxed_in": "r²SCAN", "starting_structure": "an ordered model of a disordered alloy, made by putting other elements into a structure from the Materials Project or the Crystallography Open Database and relaxing it with the learned potential PET-OMat"}, "ground_state": {"method": "r²SCAN", "program": "dft", "energy_above_hull_meV_per_atom": 14, "magnetic_order": "none"}, "notes_on_the_results": {"notes": ["The Born charges, as means over directions and each element's atoms, are 3.65 for Y, 3.79 for Sc and −2.45 for O."]}, "run_times": {"this_property": ["r²SCAN DFPT Γ-point phonons, permittivity and Born charges with their ground state (40 atoms, 24 k-points, further k-points of its own for the field's response): 7 s on one H100 GPU."]}}